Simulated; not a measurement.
{"material": "V₂H on 3C-SiC(110)", "family": "contacts to silicon carbide", "design": {"semiconductor": "3C-SiC", "face": "(110)", "contact": "V2H"}, "name": "V₂H on 3C-SiC(110)", "semiconductor": "3C-SiC", "semiconductor_face": "(110)", "contact": "V2H", "contact_structure": "relaxed from COD 2300580", "contact_space_group": "C2/m", "spin": "none, so any magnetic order is left out", "terminating_element": null, "segregated_element": null, "method": "Periodic cells of alternating semiconductor and contact, each with two interfaces and its own orientation of the contact, which takes the strain. The learned potential PET-MAD chose each cell's endings and arrangement. Our DFT code then relaxed all but the semiconductor's middle in r²SCAN (PAW, 480 eV). That build's own runs of the bulk crystals set its energies and levels against tables of the crystals' lattices, energies of formation and HSE06 band edges. Those tables and the comparison with measurements were made beforehand, with older builds of our DFT code. The potential searched cells 1 and 3 twice, on slabs with 6 and with 12 Å of the contact, and the first structure was kept unless the second was over 0.02 J/m² lower by that potential. A barrier joins r²SCAN's Fermi level to the bulk's HSE06 band edges through the electrostatic potential in that middle, with spin–orbit coupling in the valence edge. It and the interface energy are means of the cell's two interfaces. The interface energy is against the bulk semiconductor and the strained contact, whose strain energy is the learned potential's, at the chemical potentials given, which are in the middle of any range that is left free, and against the pure element for any added atoms. That with no reservoir has each cell at the potentials that favour it least, of those that the two crystals allow. A relaxation has settled once its forces are under 0.12 eV/Å and the next step promises under 0.03 eV, or once they are under 0.35 eV/Å and two steps have gained under 0.03 eV.", "check_against_measurements": {"summary": "This method failed its comparison with measurements on such contacts. Against 8 published barriers of cleanly laid or reacted contacts on bare 6H-SiC, it was 0.39 eV off (root mean square), and 0.18 eV too high on average. Seven more, on oxygen-covered 3C-SiC, were 0.71 eV too low. Over all 15, the difference between two contacts was 0.51 eV off, which is worse than the 0.41 eV of predicting none, and had the right sign in only 12 of 23 pairs that differ by 0.2 eV or more. Most compounds, and interface energies, are unchecked. The calculated gaps are 0.11 to 0.14 eV under the measured ones in Hara's thesis (Kyoto University). So these values are this method's, and aren't known to be a real contact's.", "properties": {}}, "notes": ["every interface is clean and at 0 K; the search lets the outer 3 to 4 Å of each crystal mix, which for a reactive metal can take up most or all of the contact, as that may be only 11 Å thick", "the search is short and can miss the lowest arrangement, and the barriers have no image lowering or band bending", "the k-mesh is shifted to leave out the zone's centre, so states at a band's very edge aren't sampled; a negative barrier means that the Fermi level lies in the band, and its size is rough", "VASP supplied the band edges' small steps from the k-mesh to the true extrema, and the spin–orbit shift"], "electron_barrier_eV": 0.37, "hole_barrier_eV": 1.85, "hse06_band_gap_eV": 2.22, "interface_energy_J_per_m2": 0.89, "interface_energy_with_no_reservoir_J_per_m2": 1.04, "values_are": "means over the cells", "cells_without_a_result": 0, "barrier_standard_error_eV": 0.14, "barrier_standard_error_is": "from the 0.27 eV by which such a contact's cells usually scatter", "chemical_potentials_against_the_elements_eV": {"Si": -0.36, "C": -0.36, "V": -0.13, "H": -0.27}, "cells": [{"contact_face": "(11-1)", "contact_strains_percent": [5.2, -1.7], "area_angstrom2": 26.8, "formula": "C30H12Si30V28", "electron_barrier_eV": 0.42, "hole_barrier_eV": 1.8, "interface_energy_J_per_m2": 0.75, "k_mesh": [6, 6, 1], "largest_force_eV_per_angstrom": 0.096, "relaxation_settled": true, "thickest_mixed_layer_angstrom": 0.0, "contact_atoms": 40, "contact_atoms_over_3.6_angstrom_from_the_semiconductors": 28, "structure_from_the_learned_potential": {"lattice_angstrom": [[3.079, 4.354, 0.0], [-3.079, 4.354, 0.0], [1.738, 1.935, 38.096]], "species": ["V", "V", "V", "V", "H", "H", "V", "V", "V", "V", "C", "C", "Si", "Si", "Si", "Si", "C", "C", "C", "C", "Si", "Si", "C", "C", "Si", "Si", "Si", "C", "Si", "C", "Si", "C", "Si", "C", "Si", "C", "Si", "C", "Si", "C", "Si", "C", "Si", "C", "Si", "C", "Si", "C", "Si", "C", "Si", "C", "Si", "C", "Si", "C", "Si", "C", "Si", "Si", "C", "C", "C", "C", "Si", "Si", "Si", "Si", "C", "C", "V", "V", "V", "V", "H", "H", "V", "V", "V", "V", "H", "H", "V", "V", "V", "V", "H", "H", "V", "V", "V", "V", "H", "H", "V", "V", "V", "V", "H", "H"], "cartesian_positions_angstrom": [[-0.025, 4.391, -15.532], [-1.609, 2.172, -15.501], [-1.481, 6.494, -15.469], [0.016, 8.664, -15.38], [-0.018, 2.694, -15.016], [-0.002, 4.784, -13.764], [0.001, 6.518, -13.474], [0.0, 2.092, -13.416], [-1.608, 4.311, -13.15], [1.617, 4.311, -13.161], [0.001, 7.672, -11.62], [0.0, 3.282, -11.602], [-1.527, 6.496, -11.522], [1.53, 6.492, -11.523], [-0.001, -0.002, -10.04], [-0.001, 4.334, -10.04], [-1.534, 5.427, -9.986], [1.532, 5.426, -9.984], [0.0, 7.62, -8.488], [-0.0, 3.259, -8.484], [1.542, 2.178, -8.455], [-1.541, 2.177, -8.454], [1.539, 5.441, -6.928], [-1.537, 5.442, -6.928], [0.001, 4.352, -6.932], [0.001, 0.001, -6.932], [-1.537, 6.531, -5.384], [0.003, 7.62, -5.393], [-1.537, 2.177, -5.385], [0.002, 3.265, -5.393], [-3.079, 4.354, -3.848], [-1.539, 5.442, -3.848], [0.0, 4.354, -3.848], [1.539, 5.442, -3.848], [-1.539, 6.531, -2.309], [0.0, 7.619, -2.309], [-1.539, 2.177, -2.309], [0.0, 3.265, -2.309], [-3.079, 4.354, -0.77], [-1.539, 5.442, -0.77], [0.0, 4.354, -0.77], [1.539, 5.442, -0.77], [-1.539, 6.531, 0.77], [0.0, 7.619, 0.77], [-1.539, 2.177, 0.77], [0.0, 3.265, 0.77], [-3.079, 4.354, 2.309], [-1.539, 5.442, 2.309], [0.0, 4.354, 2.309], [1.539, 5.442, 2.309], [-1.539, 6.531, 3.848], [0.0, 7.619, 3.848], [-1.539, 2.177, 3.848], [0.0, 3.265, 3.848], [-3.079, 4.35, 5.391], [-1.54, 5.439, 5.388], [0.0, 4.352, 5.391], [1.54, 5.44, 5.387], [1.539, 2.175, 6.916], [-1.537, 2.176, 6.914], [0.0, 7.612, 6.943], [0.001, 3.263, 6.948], [-1.541, 5.421, 8.446], [1.546, 5.423, 8.442], [0.002, 4.345, 8.501], [-3.076, 4.333, 8.5], [-1.544, 6.482, 9.987], [1.547, 6.491, 9.978], [-0.002, 7.635, 10.066], [0.004, 3.31, 10.081], [1.492, 4.323, 11.553], [-1.501, 4.278, 11.633], [0.023, 6.422, 11.908], [-0.018, 2.14, 11.924], [-0.023, 0.421, 12.252], [1.036, 3.279, 12.859], [-0.056, 4.29, 13.872], [1.53, 6.495, 13.936], [0.074, 8.606, 13.984], [-1.48, 6.387, 13.985], [0.053, 3.719, 15.54], [1.54, 4.827, 14.49], [-0.003, 6.5, 16.016], [-1.552, 4.284, 16.037], [1.656, 4.249, 16.149], [0.088, 2.035, 16.081], [-1.431, 3.663, 17.683], [0.678, 5.373, 17.17], [-1.475, 6.46, 18.199], [0.062, 8.624, 18.259], [0.145, 4.168, 18.332], [1.692, 6.354, 18.274], [0.102, 6.954, 18.854], [-1.991, 5.245, 19.36], [0.13, 2.041, 20.383], [1.641, 4.203, 20.423], [-1.324, 4.104, 20.524], [0.202, 6.32, 20.504], [-1.391, 6.909, 21.072], [-3.503, 5.211, 21.492]]}, "structure_relaxed_in_r2scan": {"lattice_angstrom": [[3.079, 4.354, 0.0], [-3.079, 4.354, 0.0], [1.677, 1.922, 38.063]], "species": ["V", "V", "V", "V", "H", "H", "V", "V", "V", "V", "C", "C", "Si", "Si", "Si", "Si", "C", "C", "C", "C", "Si", "Si", "C", "C", "Si", "Si", "Si", "C", "Si", "C", "Si", "C", "Si", "C", "Si", "C", "Si", "C", "Si", "C", "Si", "C", "Si", "C", "Si", "C", "Si", "C", "Si", "C", "Si", "C", "Si", "C", "Si", "C", "Si", "C", "Si", "Si", "C", "C", "C", "C", "Si", "Si", "Si", "Si", "C", "C", "V", "V", "V", "V", "H", "H", "V", "V", "V", "V", "H", "H", "V", "V", "V", "V", "H", "H", "V", "V", "V", "V", "H", "H", "V", "V", "V", "V", "H", "H"], "cartesian_positions_angstrom": [[-0.03, 4.401, -15.514], [-1.619, 2.156, -15.49], [-1.486, 6.467, -15.449], [0.006, 8.664, -15.355], [-0.014, 2.692, -15.028], [-0.0, 4.804, -13.78], [-0.002, 6.533, -13.454], [-0.004, 2.107, -13.413], [-1.607, 4.308, -13.187], [1.607, 4.308, -13.181], [-0.001, 7.681, -11.635], [-0.001, 3.308, -11.624], [-1.54, 6.483, -11.531], [1.538, 6.482, -11.533], [-0.001, -0.003, -10.044], [-0.002, 4.341, -10.045], [-1.536, 5.43, -9.979], [1.534, 5.429, -9.981], [-0.001, 7.621, -8.485], [-0.001, 3.264, -8.483], [1.54, 2.179, -8.458], [-1.541, 2.178, -8.459], [1.538, 5.442, -6.924], [-1.539, 5.441, -6.923], [-0.0, 4.353, -6.936], [-0.001, 0.001, -6.936], [-1.54, 6.53, -5.388], [-0.001, 7.62, -5.392], [-1.54, 2.177, -5.388], [-0.001, 3.266, -5.391], [-3.079, 4.354, -3.848], [-1.539, 5.442, -3.848], [0.0, 4.354, -3.848], [1.539, 5.442, -3.848], [-1.539, 6.531, -2.309], [0.0, 7.619, -2.309], [-1.539, 2.177, -2.309], [0.0, 3.265, -2.309], [-3.079, 4.354, -0.77], [-1.539, 5.442, -0.77], [0.0, 4.354, -0.77], [1.539, 5.442, -0.77], [-1.539, 6.531, 0.77], [0.0, 7.619, 0.77], [-1.539, 2.177, 0.77], [0.0, 3.265, 0.77], [-3.079, 4.354, 2.309], [-1.539, 5.442, 2.309], [0.0, 4.354, 2.309], [1.539, 5.442, 2.309], [-1.539, 6.531, 3.848], [0.0, 7.619, 3.848], [-1.539, 2.177, 3.848], [0.0, 3.265, 3.848], [-3.078, 4.353, 5.395], [-1.539, 5.442, 5.386], [0.0, 4.354, 5.396], [1.54, 5.441, 5.383], [1.539, 2.178, 6.922], [-1.538, 2.179, 6.916], [0.0, 7.618, 6.943], [0.001, 3.267, 6.946], [-1.542, 5.433, 8.449], [1.544, 5.433, 8.439], [0.001, 4.352, 8.506], [-3.078, 4.343, 8.505], [-1.533, 6.484, 10.005], [1.54, 6.491, 9.99], [0.002, 7.662, 10.088], [0.003, 3.335, 10.1], [1.508, 4.341, 11.59], [-1.489, 4.284, 11.648], [0.018, 6.454, 11.916], [-0.015, 2.154, 11.908], [-0.006, 0.443, 12.281], [1.067, 3.258, 12.849], [-0.035, 4.308, 13.846], [1.552, 6.492, 13.912], [0.095, 8.601, 13.968], [-1.464, 6.369, 13.985], [0.081, 3.685, 15.502], [1.563, 4.832, 14.498], [0.029, 6.482, 16.005], [-1.523, 4.279, 16.023], [1.687, 4.209, 16.128], [0.114, 2.012, 16.092], [-1.435, 3.646, 17.674], [0.723, 5.327, 17.154], [-1.472, 6.454, 18.185], [0.057, 8.608, 18.227], [0.143, 4.151, 18.325], [1.682, 6.342, 18.279], [0.105, 6.96, 18.854], [-2.034, 5.267, 19.353], [0.085, 2.035, 20.384], [1.606, 4.191, 20.383], [-1.38, 4.087, 20.512], [0.146, 6.286, 20.486], [-1.426, 6.917, 21.079], [-3.532, 5.207, 21.488]]}}, {"contact_face": "(100)", "contact_strains_percent": [5.0, -1.7], "area_angstrom2": 26.8, "formula": "C26H11Si26V24", "electron_barrier_eV": 0.33, "hole_barrier_eV": 1.89, "interface_energy_J_per_m2": 0.75, "k_mesh": [6, 6, 1], "largest_force_eV_per_angstrom": 0.086, "relaxation_settled": true, "thickest_mixed_layer_angstrom": 0.0, "contact_atoms": 35, "contact_atoms_over_3.6_angstrom_from_the_semiconductors": 22, "structure_from_the_learned_potential": {"lattice_angstrom": [[3.079, 4.354, 0.0], [-3.079, 4.354, 0.0], [1.492, 0.206, 32.865]], "species": ["V", "V", "V", "V", "H", "H", "V", "V", "V", "V", "C", "C", "Si", "Si", "Si", "Si", "C", "C", "Si", "C", "Si", "C", "Si", "C", "Si", "C", "Si", "C", "Si", "C", "Si", "C", "Si", "C", "Si", "C", "Si", "C", "Si", "C", "Si", "C", "Si", "C", "Si", "C", "Si", "C", "Si", "C", "Si", "Si", "C", "C", "C", "C", "Si", "Si", "Si", "Si", "C", "C", "V", "V", "V", "V", "H", "H", "H", "V", "V", "V", "V", "H", "H", "V", "V", "V", "V", "H", "H", "V", "V", "V", "V", "H", "H"], "cartesian_positions_angstrom": [[-0.003, 8.615, -12.417], [-0.004, 4.262, -12.417], [-1.54, 2.205, -12.396], [-1.54, 6.56, -12.396], [-0.002, 0.447, -10.709], [-0.003, 4.8, -10.71], [0.002, 6.514, -10.394], [0.002, 2.161, -10.395], [-1.54, 4.255, -10.022], [1.538, 4.255, -10.022], [0.0, 7.656, -8.526], [0.0, 3.302, -8.526], [1.541, 6.48, -8.456], [-1.538, 6.481, -8.456], [-0.0, -0.01, -6.955], [-0.0, 4.343, -6.956], [1.539, 5.429, -6.907], [-1.54, 5.429, -6.907], [-1.539, 6.533, -5.374], [0.001, 7.617, -5.404], [-1.538, 2.179, -5.374], [0.0, 3.264, -5.404], [-3.079, 4.354, -3.848], [-1.539, 5.442, -3.848], [0.0, 4.354, -3.848], [1.539, 5.442, -3.848], [-1.539, 6.531, -2.309], [0.0, 7.619, -2.309], [-1.539, 2.177, -2.309], [0.0, 3.265, -2.309], [-3.079, 4.354, -0.77], [-1.539, 5.442, -0.77], [0.0, 4.354, -0.77], [1.539, 5.442, -0.77], [-1.539, 6.531, 0.77], [0.0, 7.619, 0.77], [-1.539, 2.177, 0.77], [0.0, 3.265, 0.77], [-3.079, 4.354, 2.309], [-1.539, 5.442, 2.309], [0.0, 4.354, 2.309], [1.539, 5.442, 2.309], [-1.539, 6.531, 3.848], [0.0, 7.619, 3.848], [-1.539, 2.177, 3.848], [0.0, 3.265, 3.848], [-3.079, 4.352, 5.389], [-1.538, 5.439, 5.388], [-0.0, 4.35, 5.391], [1.538, 5.439, 5.389], [-1.541, 2.175, 6.914], [1.541, 2.175, 6.914], [0.0, 7.616, 6.943], [0.0, 3.257, 6.946], [1.536, 5.424, 8.444], [-1.535, 5.423, 8.443], [0.0, -0.01, 8.495], [0.001, 4.332, 8.502], [1.536, 6.476, 9.991], [-1.532, 6.476, 9.989], [0.0, 7.659, 10.065], [0.001, 3.286, 10.078], [-1.552, 4.248, 11.602], [1.571, 4.246, 11.606], [0.005, 2.106, 11.914], [0.0, 6.57, 11.948], [0.003, 4.829, 12.251], [-2.066, 5.32, 12.922], [2.061, 5.354, 12.904], [-3.112, 4.295, 13.99], [-0.039, 4.293, 13.992], [-1.571, 2.284, 14.004], [1.532, 2.285, 14.002], [0.675, 1.148, 15.076], [0.652, 5.502, 15.074], [-1.578, 4.358, 16.142], [1.493, 4.357, 16.138], [-0.048, 6.705, 16.159], [-0.048, 2.344, 16.151], [2.148, 5.572, 17.226], [-0.921, 5.571, 17.23], [-0.038, 0.082, 18.264], [-0.039, 4.43, 18.268], [1.482, 2.397, 18.356], [-1.596, 2.398, 18.358], [-0.047, 5.137, 19.86], [-0.047, 0.779, 19.86]]}, "structure_relaxed_in_r2scan": {"lattice_angstrom": [[3.079, 4.354, 0.0], [-3.079, 4.354, 0.0], [1.437, 0.26, 32.858]], "species": ["V", "V", "V", "V", "H", "H", "V", "V", "V", "V", "C", "C", "Si", "Si", "Si", "Si", "C", "C", "Si", "C", "Si", "C", "Si", "C", "Si", "C", "Si", "C", "Si", "C", "Si", "C", "Si", "C", "Si", "C", "Si", "C", "Si", "C", "Si", "C", "Si", "C", "Si", "C", "Si", "C", "Si", "C", "Si", "Si", "C", "C", "C", "C", "Si", "Si", "Si", "Si", "C", "C", "V", "V", "V", "V", "H", "H", "H", "V", "V", "V", "V", "H", "H", "V", "V", "V", "V", "H", "H", "V", "V", "V", "V", "H", "H"], "cartesian_positions_angstrom": [[0.015, 8.583, -12.4], [0.015, 4.229, -12.399], [-1.524, 2.15, -12.387], [-1.524, 6.504, -12.388], [-0.008, 0.472, -10.746], [-0.008, 4.827, -10.746], [-0.005, 6.527, -10.371], [-0.005, 2.173, -10.371], [-1.545, 4.257, -10.075], [1.534, 4.256, -10.075], [-0.005, 7.679, -8.545], [-0.005, 3.325, -8.545], [1.535, 6.472, -8.463], [-1.544, 6.471, -8.463], [-0.003, -0.006, -6.959], [-0.003, 4.348, -6.959], [1.537, 5.433, -6.9], [-1.542, 5.433, -6.899], [-1.54, 6.535, -5.379], [-0.001, 7.621, -5.4], [-1.541, 2.181, -5.379], [-0.002, 3.267, -5.4], [-3.079, 4.354, -3.848], [-1.539, 5.442, -3.848], [0.0, 4.354, -3.848], [1.539, 5.442, -3.848], [-1.539, 6.531, -2.309], [0.0, 7.619, -2.309], [-1.539, 2.177, -2.309], [0.0, 3.265, -2.309], [-3.079, 4.354, -0.77], [-1.539, 5.442, -0.77], [0.0, 4.354, -0.77], [1.539, 5.442, -0.77], [-1.539, 6.531, 0.77], [0.0, 7.619, 0.77], [-1.539, 2.177, 0.77], [0.0, 3.265, 0.77], [-3.079, 4.354, 2.309], [-1.539, 5.442, 2.309], [0.0, 4.354, 2.309], [1.539, 5.442, 2.309], [-1.539, 6.531, 3.848], [0.0, 7.619, 3.848], [-1.539, 2.177, 3.848], [0.0, 3.265, 3.848], [-3.077, 4.354, 5.394], [-1.537, 5.442, 5.384], [0.002, 4.353, 5.394], [1.54, 5.442, 5.384], [-1.537, 2.178, 6.919], [1.544, 2.178, 6.919], [0.004, 7.621, 6.944], [0.004, 3.262, 6.943], [1.54, 5.43, 8.442], [-1.529, 5.43, 8.442], [0.006, -0.004, 8.503], [0.006, 4.339, 8.503], [1.543, 6.464, 10.006], [-1.527, 6.466, 10.006], [0.007, 7.691, 10.094], [0.007, 3.309, 10.085], [-1.538, 4.25, 11.61], [1.571, 4.25, 11.614], [0.007, 2.147, 11.905], [0.007, 6.571, 11.929], [0.01, 4.831, 12.264], [-2.056, 5.339, 12.9], [2.061, 5.358, 12.892], [-3.101, 4.302, 13.96], [-0.029, 4.304, 13.976], [-1.572, 2.278, 13.994], [1.532, 2.279, 14.0], [0.659, 1.14, 15.063], [0.661, 5.493, 15.067], [-1.58, 4.341, 16.128], [1.495, 4.339, 16.13], [-0.05, 6.69, 16.151], [-0.049, 2.334, 16.153], [2.159, 5.553, 17.226], [-0.918, 5.553, 17.228], [-0.056, 0.04, 18.271], [-0.056, 4.396, 18.272], [1.473, 2.37, 18.364], [-1.603, 2.371, 18.363], [-0.085, 5.151, 19.829], [-0.085, 0.796, 19.829]]}}, {"contact_face": "(001)", "contact_strains_percent": [5.0, -1.6], "area_angstrom2": 26.8, "formula": "C26H13Si26V32", "electron_barrier_eV": 0.43, "hole_barrier_eV": 1.79, "interface_energy_J_per_m2": 0.69, "k_mesh": [6, 6, 1], "largest_force_eV_per_angstrom": 0.045, "relaxation_settled": true, "thickest_mixed_layer_angstrom": 0.0, "contact_atoms": 45, "contact_atoms_over_3.6_angstrom_from_the_semiconductors": 36, "structure_from_the_learned_potential": {"lattice_angstrom": [[3.079, 4.354, 0.0], [-3.079, 4.354, 0.0], [1.569, -0.684, 37.162]], "species": ["H", "H", "H", "H", "V", "V", "V", "V", "H", "V", "V", "V", "V", "C", "C", "Si", "Si", "Si", "Si", "C", "C", "C", "C", "Si", "Si", "Si", "C", "Si", "C", "Si", "C", "Si", "C", "Si", "C", "Si", "C", "Si", "C", "Si", "C", "Si", "C", "Si", "C", "Si", "C", "Si", "C", "Si", "C", "Si", "C", "Si", "C", "Si", "C", "C", "C", "Si", "Si", "Si", "Si", "C", "C", "V", "V", "V", "V", "V", "V", "V", "V", "H", "H", "H", "H", "V", "V", "V", "V", "V", "V", "V", "V", "H", "H", "H", "H", "V", "V", "V", "V", "V", "V", "V", "V"], "cartesian_positions_angstrom": [[2.24, 5.39, -15.047], [-0.895, 5.365, -15.026], [-0.78, 3.192, -15.026], [-0.015, 7.1, -14.556], [0.009, 4.3, -13.898], [3.043, 4.347, -13.882], [1.507, 6.454, -13.873], [1.506, 2.136, -13.843], [-1.545, 2.623, -12.178], [-1.535, 4.349, -11.92], [1.545, 4.278, -11.902], [0.077, 2.12, -11.619], [-0.052, 6.462, -11.59], [-1.536, 5.492, -10.073], [1.537, 5.463, -10.057], [0.007, 8.673, -9.985], [-0.001, 4.308, -9.984], [1.539, 6.514, -8.497], [1.54, 2.172, -8.497], [0.005, 7.604, -8.447], [-0.004, 3.248, -8.443], [-1.539, 5.442, -6.946], [1.54, 5.437, -6.943], [-0.001, 4.354, -6.913], [0.002, 0.0, -6.914], [-1.539, 6.53, -5.389], [0.001, 7.618, -5.389], [-1.54, 2.175, -5.389], [-0.001, 3.263, -5.389], [-3.079, 4.354, -3.848], [-1.539, 5.442, -3.848], [0.0, 4.354, -3.848], [1.539, 5.442, -3.848], [-1.539, 6.531, -2.309], [0.0, 7.619, -2.309], [-1.539, 2.177, -2.309], [0.0, 3.265, -2.309], [-3.079, 4.354, -0.77], [-1.539, 5.442, -0.77], [0.0, 4.354, -0.77], [1.539, 5.442, -0.77], [-1.539, 6.531, 0.77], [0.0, 7.619, 0.77], [-1.539, 2.177, 0.77], [0.0, 3.265, 0.77], [-3.079, 4.354, 2.309], [-1.539, 5.442, 2.309], [0.0, 4.354, 2.309], [1.539, 5.442, 2.309], [-1.539, 6.531, 3.848], [0.0, 7.619, 3.848], [-1.539, 2.177, 3.848], [0.0, 3.265, 3.848], [-3.079, 4.355, 5.374], [-1.54, 5.439, 5.404], [-0.0, 4.355, 5.374], [1.539, 5.44, 5.404], [0.0, 7.601, 6.9], [-0.0, 3.247, 6.9], [1.539, 2.166, 6.958], [-1.54, 2.165, 6.958], [0.001, 8.664, 8.437], [0.001, 4.31, 8.437], [-1.539, 5.48, 8.531], [1.54, 5.48, 8.532], [0.006, 2.119, 10.078], [0.006, 6.473, 10.078], [-1.536, 4.287, 10.354], [1.543, 4.287, 10.354], [-1.538, 6.457, 12.231], [1.541, 6.457, 12.231], [0.004, 4.288, 12.302], [0.004, 8.641, 12.302], [-0.717, 7.488, 13.436], [-0.717, 3.134, 13.436], [0.855, 5.368, 13.445], [-2.223, 5.368, 13.445], [-1.552, 4.199, 14.603], [-0.013, 2.025, 14.622], [-0.013, 6.379, 14.622], [1.527, 4.199, 14.602], [1.514, 6.312, 16.636], [-0.025, 8.488, 16.631], [-0.024, 4.135, 16.63], [-1.566, 6.312, 16.637], [1.509, 4.978, 17.8], [-0.056, 7.174, 17.815], [-0.058, 2.81, 17.807], [-1.575, 4.981, 17.804], [-1.573, 3.644, 18.963], [-0.036, 1.464, 18.959], [-0.035, 5.823, 18.957], [1.507, 3.644, 18.962], [1.498, 5.773, 20.968], [-0.037, 7.924, 21.003], [-0.053, 3.589, 20.984], [-1.528, 5.782, 20.975]]}, "structure_relaxed_in_r2scan": {"lattice_angstrom": [[3.079, 4.354, 0.0], [-3.079, 4.354, 0.0], [1.723, -0.448, 37.093]], "species": ["H", "H", "H", "H", "V", "V", "V", "V", "H", "V", "V", "V", "V", "C", "C", "Si", "Si", "Si", "Si", "C", "C", "C", "C", "Si", "Si", "Si", "C", "Si", "C", "Si", "C", "Si", "C", "Si", "C", "Si", "C", "Si", "C", "Si", "C", "Si", "C", "Si", "C", "Si", "C", "Si", "C", "Si", "C", "Si", "C", "Si", "C", "Si", "C", "C", "C", "Si", "Si", "Si", "Si", "C", "C", "V", "V", "V", "V", "V", "V", "V", "V", "H", "H", "H", "H", "V", "V", "V", "V", "V", "V", "V", "V", "H", "H", "H", "H", "V", "V", "V", "V", "V", "V", "V", "V"], "cartesian_positions_angstrom": [[2.224, 5.385, -15.022], [-0.948, 5.369, -14.996], [-0.835, 3.207, -15.006], [-0.067, 7.084, -14.525], [-0.015, 4.292, -13.881], [3.024, 4.328, -13.866], [1.474, 6.457, -13.865], [1.449, 2.147, -13.801], [-1.521, 2.639, -12.203], [-1.531, 4.355, -11.903], [1.55, 4.285, -11.898], [0.092, 2.122, -11.64], [-0.027, 6.468, -11.622], [-1.528, 5.509, -10.098], [1.546, 5.489, -10.084], [0.005, 8.664, -9.991], [0.016, 4.302, -9.993], [1.545, 6.521, -8.503], [1.545, 2.175, -8.502], [0.008, 7.609, -8.441], [0.002, 3.254, -8.441], [-1.536, 5.443, -6.946], [1.541, 5.442, -6.943], [0.003, 4.356, -6.917], [0.003, 0.004, -6.918], [-1.538, 6.532, -5.394], [0.002, 7.62, -5.385], [-1.538, 2.177, -5.393], [0.001, 3.265, -5.384], [-3.079, 4.354, -3.848], [-1.539, 5.442, -3.848], [0.0, 4.354, -3.848], [1.539, 5.442, -3.848], [-1.539, 6.531, -2.309], [0.0, 7.619, -2.309], [-1.539, 2.177, -2.309], [0.0, 3.265, -2.309], [-3.079, 4.354, -0.77], [-1.539, 5.442, -0.77], [0.0, 4.354, -0.77], [1.539, 5.442, -0.77], [-1.539, 6.531, 0.77], [0.0, 7.619, 0.77], [-1.539, 2.177, 0.77], [0.0, 3.265, 0.77], [-3.079, 4.354, 2.309], [-1.539, 5.442, 2.309], [0.0, 4.354, 2.309], [1.539, 5.442, 2.309], [-1.539, 6.531, 3.848], [0.0, 7.619, 3.848], [-1.539, 2.177, 3.848], [0.0, 3.265, 3.848], [-3.078, 4.351, 5.381], [-1.539, 5.437, 5.403], [0.0, 4.351, 5.381], [1.54, 5.437, 5.403], [0.0, 7.596, 6.9], [0.001, 3.242, 6.9], [1.54, 2.158, 6.967], [-1.539, 2.159, 6.967], [0.0, 8.646, 8.448], [0.0, 4.292, 8.448], [-1.539, 5.479, 8.559], [1.539, 5.479, 8.559], [-0.007, 2.102, 10.118], [-0.007, 6.456, 10.118], [-1.54, 4.265, 10.357], [1.539, 4.266, 10.358], [-1.524, 6.438, 12.204], [1.555, 6.438, 12.204], [0.013, 4.249, 12.287], [0.013, 8.603, 12.287], [-0.67, 7.424, 13.414], [-0.67, 3.07, 13.414], [0.928, 5.307, 13.415], [-2.149, 5.307, 13.415], [-1.509, 4.135, 14.584], [0.034, 1.956, 14.594], [0.032, 6.31, 14.595], [1.571, 4.135, 14.585], [1.598, 6.244, 16.59], [0.057, 8.423, 16.584], [0.056, 4.067, 16.585], [-1.48, 6.247, 16.589], [1.013, 5.045, 17.756], [-0.525, 7.238, 17.761], [-0.529, 2.88, 17.761], [-2.061, 5.051, 17.759], [-1.466, 3.874, 18.939], [0.078, 1.703, 18.93], [0.079, 6.057, 18.929], [1.618, 3.878, 18.943], [1.61, 6.013, 20.92], [0.074, 8.161, 20.958], [0.058, 3.831, 20.928], [-1.42, 6.026, 20.927]]}}, {"contact_face": "(11-1)", "contact_strains_percent": [3.5, -0.1], "area_angstrom2": 53.6, "formula": "C48H25Si48V56", "electron_barrier_eV": 0.31, "hole_barrier_eV": 1.91, "interface_energy_J_per_m2": 1.35, "k_mesh": [6, 4, 1], "largest_force_eV_per_angstrom": 0.161, "relaxation_settled": true, "thickest_mixed_layer_angstrom": 0.0, "contact_atoms": 81, "contact_atoms_over_3.6_angstrom_from_the_semiconductors": 56, "structure_from_the_learned_potential": {"lattice_angstrom": [[-3.079, 4.354, 0.0], [-9.236, -4.354, 0.0], [1.733, 2.165, 33.511]], "species": ["V", "V", "V", "V", "V", "V", "V", "V", "H", "H", "H", "H", "V", "V", "V", "V", "V", "V", "V", "V", "C", "C", "C", "C", "Si", "Si", "Si", "Si", "Si", "Si", "Si", "Si", "C", "C", "C", "C", "Si", "C", "Si", "C", "Si", "C", "Si", "C", "Si", "C", "Si", "C", "Si", "C", "Si", "C", "Si", "C", "Si", "C", "Si", "C", "Si", "C", "Si", "C", "Si", "C", "Si", "C", "Si", "C", "Si", "C", "Si", "C", "Si", "C", "Si", "C", "Si", "C", "Si", "C", "Si", "C", "Si", "C", "Si", "C", "Si", "C", "Si", "C", "Si", "C", "Si", "C", "Si", "C", "Si", "C", "Si", "C", "C", "C", "C", "C", "Si", "Si", "Si", "Si", "Si", "Si", "Si", "Si", "C", "C", "C", "C", "V", "V", "V", "V", "V", "V", "V", "V", "H", "H", "H", "H", "H", "V", "V", "V", "V", "V", "V", "V", "V", "H", "H", "H", "H", "V", "V", "V", "V", "V", "V", "V", "V", "H", "H", "H", "H", "V", "V", "V", "V", "V", "V", "V", "V", "H", "H", "H", "H", "V", "V", "V", "V", "V", "V", "V", "V", "H", "H", "H", "H"], "cartesian_positions_angstrom": [[-1.375, 1.718, -12.513], [-5.172, -1.465, -12.502], [-2.897, 4.001, -12.442], [-6.932, 0.71, -12.411], [-4.107, 1.2, -12.453], [-7.786, -2.133, -12.368], [-9.359, 0.021, -12.328], [-2.397, -0.935, -12.303], [-6.699, -1.012, -11.456], [-2.587, 0.776, -11.449], [-5.457, 0.707, -11.374], [-10.801, -1.217, -11.326], [-3.127, 2.261, -10.416], [-6.149, 2.096, -10.384], [-9.249, -2.252, -10.371], [-6.096, -2.35, -10.35], [-1.52, 0.008, -10.011], [-4.565, -0.101, -10.045], [-7.736, -0.137, -10.0], [-10.778, 0.035, -10.035], [-3.081, -1.058, -8.541], [-6.152, -1.08, -8.542], [-9.232, -1.046, -8.518], [-3.094, 3.327, -8.525], [-1.549, 2.166, -8.455], [-4.612, 2.141, -8.451], [-7.705, -2.243, -8.44], [-7.683, 2.125, -8.433], [-6.152, -0.022, -6.963], [-3.08, -0.011, -6.962], [-9.244, -4.352, -6.953], [-9.235, -0.01, -6.947], [-1.549, 1.086, -6.918], [-4.618, 1.073, -6.914], [-7.688, 1.064, -6.9], [-7.697, -3.281, -6.89], [-10.779, -2.172, -5.376], [-3.077, -1.089, -5.408], [-7.696, -2.172, -5.368], [-3.083, 3.267, -5.405], [-7.692, 2.176, -5.372], [-9.236, -1.091, -5.4], [-4.618, 2.177, -5.376], [-6.152, -1.093, -5.406], [-9.236, 0.0, -3.848], [-1.539, 1.088, -3.848], [-6.157, 0.0, -3.848], [-7.696, -3.265, -3.848], [-3.079, 0.0, -3.848], [-7.696, 1.088, -3.848], [-3.079, 4.354, -3.848], [-4.618, 1.088, -3.848], [-7.696, 2.177, -2.309], [-9.236, -1.088, -2.309], [-4.618, 2.177, -2.309], [-6.157, -1.088, -2.309], [-10.775, -2.177, -2.309], [-3.079, -1.088, -2.309], [-7.696, -2.177, -2.309], [-3.079, 3.265, -2.309], [-3.079, 0.0, -0.77], [-7.696, 1.088, -0.77], [-12.314, 0.0, -0.77], [-4.618, 1.088, -0.77], [-9.236, 0.0, -0.77], [-1.539, 1.088, -0.77], [-6.157, 0.0, -0.77], [-7.696, -3.265, -0.77], [-10.775, -2.177, 0.77], [-3.079, -1.088, 0.77], [-7.696, -2.177, 0.77], [-3.079, 3.265, 0.77], [-7.696, 2.177, 0.77], [-9.236, -1.088, 0.77], [-4.618, 2.177, 0.77], [-6.157, -1.088, 0.77], [-9.236, 0.0, 2.309], [-1.539, 1.088, 2.309], [-6.157, 0.0, 2.309], [-7.696, -3.265, 2.309], [-3.079, 0.0, 2.309], [-7.696, 1.088, 2.309], [-3.079, 4.354, 2.309], [-4.618, 1.088, 2.309], [-7.696, 2.177, 3.848], [-9.236, -1.088, 3.848], [-4.618, 2.177, 3.848], [-6.157, -1.088, 3.848], [-10.775, -2.177, 3.848], [-3.079, -1.088, 3.848], [-7.696, -2.177, 3.848], [-3.079, 3.265, 3.848], [-3.076, -0.0, 5.373], [-7.696, 1.086, 5.403], [-12.316, 0.003, 5.378], [-4.614, 1.086, 5.406], [-9.236, 0.002, 5.371], [-1.542, 1.088, 5.405], [-6.155, 0.003, 5.372], [-7.696, -3.268, 5.403], [-9.236, -1.109, 6.893], [-6.153, -1.098, 6.903], [-3.076, -1.113, 6.899], [-3.082, 3.258, 6.919], [-7.693, -2.186, 6.954], [-1.545, 2.169, 6.961], [-4.617, -2.189, 6.956], [-4.614, 2.162, 6.963], [-6.152, -0.016, 8.428], [-9.236, -0.066, 8.438], [-3.072, -0.067, 8.443], [-3.082, 4.337, 8.457], [-7.683, -3.222, 8.527], [-7.7, 1.12, 8.534], [-1.558, 1.119, 8.522], [-4.609, 1.113, 8.548], [-6.098, -2.253, 9.979], [-9.152, -2.193, 10.123], [-3.112, 2.161, 9.97], [-6.155, 2.121, 10.148], [-7.665, -0.11, 10.362], [-10.763, -0.089, 10.36], [-4.609, -0.093, 10.391], [-1.599, 0.073, 10.421], [-4.618, 2.675, 11.022], [-10.795, -1.832, 10.767], [-7.115, -3.022, 11.231], [-7.641, 1.533, 11.182], [-6.158, -0.819, 11.222], [-3.897, 1.229, 12.328], [-9.368, 0.214, 12.411], [-7.937, -1.983, 12.462], [-2.503, -0.955, 12.504], [-10.506, -2.505, 12.47], [-5.02, -1.501, 12.521], [-6.512, 0.69, 12.538], [-2.864, 4.074, 12.488], [-4.019, 2.876, 13.124], [-3.222, 0.776, 13.876], [-6.394, -2.454, 13.219], [-8.537, -0.568, 13.728], [-4.529, -0.251, 14.59], [-6.071, 1.938, 14.585], [-9.967, -1.305, 14.542], [-8.403, -3.477, 14.561], [-7.038, -0.811, 14.657], [-8.595, 1.346, 14.65], [-3.282, 2.467, 14.68], [-1.712, 0.3, 14.669], [-4.6, 1.48, 15.443], [-3.044, -0.659, 15.453], [-10.591, 0.25, 15.956], [-9.039, -1.936, 15.919], [-5.036, -1.762, 16.711], [-6.556, 0.409, 16.732], [-10.41, -2.833, 16.727], [-11.963, -0.662, 16.751], [-7.524, -2.343, 16.777], [-9.077, -0.171, 16.794], [-3.712, 0.908, 16.86], [-5.285, 3.073, 16.878], [-5.071, -0.045, 17.606], [-6.875, 2.088, 17.846], [-10.46, -1.075, 17.614], [-9.476, -3.493, 18.084], [-8.493, 1.087, 18.82], [-7.017, -1.108, 18.854], [-1.61, -0.045, 18.917], [-3.167, 2.154, 18.882], [-11.035, 0.506, 18.959], [-9.543, -1.694, 19.0], [-4.171, -0.621, 19.023], [-5.656, 1.577, 19.008], [-5.785, -1.545, 20.076], [-7.515, 0.497, 20.209], [-1.947, 1.644, 20.065], [-3.248, 4.364, 19.957]]}, "structure_relaxed_in_r2scan": {"lattice_angstrom": [[-3.079, 4.354, 0.0], [-9.236, -4.354, 0.0], [1.852, 2.082, 33.512]], "species": ["V", "V", "V", "V", "V", "V", "V", "V", "H", "H", "H", "H", "V", "V", "V", "V", "V", "V", "V", "V", "C", "C", "C", "C", "Si", "Si", "Si", "Si", "Si", "Si", "Si", "Si", "C", "C", "C", "C", "Si", "C", "Si", "C", "Si", "C", "Si", "C", "Si", "C", "Si", "C", "Si", "C", "Si", "C", "Si", "C", "Si", "C", "Si", "C", "Si", "C", "Si", "C", "Si", "C", "Si", "C", "Si", "C", "Si", "C", "Si", "C", "Si", "C", "Si", "C", "Si", "C", "Si", "C", "Si", "C", "Si", "C", "Si", "C", "Si", "C", "Si", "C", "Si", "C", "Si", "C", "Si", "C", "Si", "C", "Si", "C", "C", "C", "C", "C", "Si", "Si", "Si", "Si", "Si", "Si", "Si", "Si", "C", "C", "C", "C", "V", "V", "V", "V", "V", "V", "V", "V", "H", "H", "H", "H", "H", "V", "V", "V", "V", "V", "V", "V", "V", "H", "H", "H", "H", "V", "V", "V", "V", "V", "V", "V", "V", "H", "H", "H", "H", "V", "V", "V", "V", "V", "V", "V", "V", "H", "H", "H", "H", "V", "V", "V", "V", "V", "V", "V", "V", "H", "H", "H", "H"], "cartesian_positions_angstrom": [[-1.429, 1.821, -12.502], [-5.201, -1.441, -12.502], [-3.003, 4.093, -12.384], [-6.925, 0.741, -12.414], [-4.129, 1.238, -12.45], [-7.802, -2.153, -12.338], [-9.379, 0.059, -12.302], [-2.469, -0.893, -12.305], [-6.71, -0.963, -11.457], [-2.99, 0.56, -11.119], [-5.462, 0.76, -11.344], [-10.84, -1.108, -11.38], [-3.142, 2.298, -10.41], [-6.13, 2.127, -10.353], [-9.277, -2.239, -10.359], [-6.081, -2.344, -10.356], [-1.5, -0.022, -10.024], [-4.532, -0.098, -10.103], [-7.73, -0.105, -10.048], [-10.775, 0.02, -10.02], [-3.072, -1.047, -8.549], [-6.143, -1.055, -8.574], [-9.232, -1.031, -8.544], [-3.083, 3.345, -8.535], [-1.549, 2.157, -8.455], [-4.599, 2.128, -8.448], [-7.7, -2.235, -8.457], [-7.685, 2.124, -8.44], [-6.142, -0.017, -6.977], [-3.068, -0.011, -6.963], [-9.233, -4.346, -6.956], [-9.226, -0.007, -6.957], [-1.54, 1.089, -6.908], [-4.604, 1.073, -6.908], [-7.68, 1.067, -6.904], [-7.687, -3.275, -6.897], [-10.775, -2.171, -5.379], [-3.076, -1.09, -5.403], [-7.69, -2.172, -5.378], [-3.082, 3.267, -5.402], [-7.692, 2.171, -5.38], [-9.234, -1.088, -5.399], [-4.619, 2.174, -5.38], [-6.147, -1.087, -5.408], [-9.236, 0.0, -3.848], [-1.539, 1.088, -3.848], [-6.157, 0.0, -3.848], [-7.696, -3.265, -3.848], [-3.079, 0.0, -3.848], [-7.696, 1.088, -3.848], [-3.079, 4.354, -3.848], [-4.618, 1.088, -3.848], [-7.696, 2.177, -2.309], [-9.236, -1.088, -2.309], [-4.618, 2.177, -2.309], [-6.157, -1.088, -2.309], [-10.775, -2.177, -2.309], [-3.079, -1.088, -2.309], [-7.696, -2.177, -2.309], [-3.079, 3.265, -2.309], [-3.079, 0.0, -0.77], [-7.696, 1.088, -0.77], [-12.314, 0.0, -0.77], [-4.618, 1.088, -0.77], [-9.236, 0.0, -0.77], [-1.539, 1.088, -0.77], [-6.157, 0.0, -0.77], [-7.696, -3.265, -0.77], [-10.775, -2.177, 0.77], [-3.079, -1.088, 0.77], [-7.696, -2.177, 0.77], [-3.079, 3.265, 0.77], [-7.696, 2.177, 0.77], [-9.236, -1.088, 0.77], [-4.618, 2.177, 0.77], [-6.157, -1.088, 0.77], [-9.236, 0.0, 2.309], [-1.539, 1.088, 2.309], [-6.157, 0.0, 2.309], [-7.696, -3.265, 2.309], [-3.079, 0.0, 2.309], [-7.696, 1.088, 2.309], [-3.079, 4.354, 2.309], [-4.618, 1.088, 2.309], [-7.696, 2.177, 3.848], [-9.236, -1.088, 3.848], [-4.618, 2.177, 3.848], [-6.157, -1.088, 3.848], [-10.775, -2.177, 3.848], [-3.079, -1.088, 3.848], [-7.696, -2.177, 3.848], [-3.079, 3.265, 3.848], [-3.08, -0.002, 5.381], [-7.69, 1.089, 5.404], [-12.321, 0.003, 5.382], [-4.613, 1.091, 5.404], [-9.233, 0.006, 5.374], [-1.546, 1.092, 5.407], [-6.15, 0.002, 5.378], [-7.7, -3.27, 5.398], [-9.235, -1.096, 6.895], [-6.15, -1.096, 6.905], [-3.077, -1.102, 6.909], [-3.086, 3.263, 6.912], [-7.693, -2.178, 6.952], [-1.543, 2.184, 6.962], [-4.615, -2.184, 6.961], [-4.617, 2.17, 6.965], [-6.141, -0.038, 8.45], [-9.24, -0.046, 8.44], [-3.075, -0.043, 8.445], [-3.097, 4.326, 8.463], [-7.699, -3.204, 8.531], [-7.69, 1.137, 8.546], [-1.553, 1.166, 8.551], [-4.612, 1.143, 8.559], [-6.065, -2.23, 10.046], [-9.224, -2.188, 10.085], [-3.086, 2.145, 10.037], [-6.146, 2.093, 10.136], [-7.679, -0.081, 10.348], [-10.778, -0.03, 10.321], [-4.562, -0.093, 10.38], [-1.618, 0.108, 10.405], [-4.587, 2.668, 11.044], [-11.153, -1.486, 11.252], [-7.008, -3.109, 11.279], [-7.609, 1.524, 11.203], [-6.555, -1.035, 11.488], [-3.934, 1.135, 12.357], [-9.358, 0.097, 12.438], [-7.943, -2.078, 12.379], [-2.525, -1.035, 12.45], [-10.457, -2.672, 12.463], [-5.059, -1.586, 12.5], [-6.548, 0.598, 12.511], [-2.841, 3.921, 12.479], [-4.084, 2.812, 13.205], [-3.165, 0.727, 13.877], [-6.574, -2.6, 13.377], [-8.455, -0.837, 13.604], [-4.523, -0.298, 14.569], [-6.067, 1.881, 14.554], [-9.915, -1.382, 14.537], [-8.321, -3.562, 14.529], [-7.043, -0.873, 14.679], [-8.564, 1.293, 14.688], [-3.228, 2.398, 14.684], [-1.656, 0.217, 14.64], [-4.635, 1.491, 15.539], [-3.055, -0.742, 15.47], [-10.503, 0.306, 15.979], [-8.882, -1.911, 15.867], [-4.951, -1.81, 16.766], [-6.489, 0.354, 16.735], [-10.329, -2.856, 16.694], [-11.886, -0.688, 16.734], [-7.464, -2.374, 16.835], [-9.013, -0.202, 16.811], [-3.635, 0.859, 16.854], [-5.186, 3.042, 16.849], [-5.012, -0.098, 17.62], [-6.535, 2.019, 17.569], [-10.426, -1.137, 17.646], [-9.322, -3.512, 17.999], [-8.453, 1.066, 18.853], [-6.923, -1.116, 18.885], [-1.527, -0.061, 18.905], [-3.091, 2.14, 18.858], [-10.956, 0.465, 18.976], [-9.468, -1.727, 19.013], [-4.08, -0.626, 19.026], [-5.641, 1.548, 19.014], [-5.831, -1.707, 20.183], [-7.173, 0.575, 20.025], [-1.876, 1.625, 20.045], [-3.168, 4.316, 19.954]]}}], "notes_on_the_results": {"notes": ["the search could add or remove atoms at the chemical potentials given, as if from a reservoir, and the interface energy includes what that gained; had the two crystals been their only source, with pure elements left over, the same cells would give 1.04 J/m², or less if those elements reacted in turn"]}, "run_times": ["structure search with the learned potential PET-MAD, 8 runs (87 to 201 atoms): 401 to 1,063 s each on 16 vCPUs (AMD EPYC).", "r²SCAN relaxation in our DFT code, 3 runs (87 to 177 atoms): 69 to 1,199 s each on 16 vCPUs (AMD EPYC, Intel Xeon).", "r²SCAN single point in our DFT code (100 atoms): 673 s on 16 vCPUs (Intel Xeon).", "r²SCAN single point in our DFT code, 2 runs (87 to 177 atoms): 55 to 208 s each on 16 vCPUs (AMD EPYC, Intel Xeon).", "structure search with the learned potential PET-MAD, 2 runs (88 to 97 atoms): 658 to 694 s each on 16 vCPUs (Intel Xeon).", "r²SCAN relaxation of a contact's cell in our DFT code (97 atoms): 407 s on 16 vCPUs (Intel Xeon).", "r²SCAN single point of a contact's cell in our DFT code (97 atoms): 60 s on 16 vCPUs (Intel Xeon).", "r²SCAN single point of the bulk semiconductor in our DFT code (2 atoms): 4 s on 16 vCPUs (Intel Xeon).", "r²SCAN single points of the bulk references in our DFT code, 5 runs (1 to 3 atoms): 3 to 8 s each on 8 vCPUs (AMD EPYC, Intel Xeon).", "r²SCAN single points of the bulk references in our DFT code (2 atoms): 4 s on 16 vCPUs (AMD EPYC)."]}